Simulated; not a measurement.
{"formula": "La3Mg2Sn4", "space_group": "C2/m", "property": "orbital make-up of the electronic states", "method": {"name": "r²SCAN, with Löwdin's projections of the states", "program": "our DFT code", "known_error": "In our tests on 61 crystals, our DFT code and VASP agreed within 0.05 eV on a centre and 1 point on a share nine times in ten, but another choice of orbitals often changes a share by 10 to 60% of itself, and typically moves a centre by 0.1 eV, or by 0.3 for an early metal's d and 0.7 for a metal's p."}, "notes": ["Our DFT code projects the states on free atoms' orbitals, made orthogonal by Löwdin's method, and our own script averages over energy, so counts and shares are approximate.", "A shell's centre is the mean energy of the middle 80% of its filled states, over all its element's atoms, and its marks are the means around their 10% and 90% points. Its count includes its share of the bonds, so a formally empty shell has one too.", "Energies are from the Fermi level, and states are counted down to −12 eV, or −17 for La 5d, Sn 5s and Sn 5p. A shell may have gaps between its marks, so its centre is a mean and needn't be a level. Weight in a distant band can pull a mark far out, and the centre too.", "Densities of states are of both spins, and are converged to about 5%, except beside narrow peaks and in dips. Those at the Fermi level are averaged over about 0.1 eV, so beside a steep edge they take in its tail.", "The rest of the states lies in shells that aren't named, such as most elements' outer s, or in no orbital, as between the atoms. Most metals' empty p shells aren't projected on, so their neighbours' counts and shares take in part of that weight.", "The d shell of La is wide enough to take in part of the neighbours' states, so its weight in the filled states and at the Fermi level can be too high.", "The f shell of La is empty in the free atom, so its count is mixed in from other states, and its weight in the filled states and at the Fermi level depends much on the projection.", "These states are calculated without spin–orbit coupling, which would split Sn 5p."], "values": {"filled_shells": {"La 5d": {"electrons_per_atom": 2.2, "centre_eV": -2.02, "lower_mark_eV": -6.3, "upper_mark_eV": -0.3}, "La 4f": {"electrons_per_atom": 0.1, "centre_eV": -1.5, "lower_mark_eV": -4.2, "upper_mark_eV": -0.3}, "Sn 5s": {"electrons_per_atom": 1.4, "centre_eV": -7.56, "lower_mark_eV": -8.9, "upper_mark_eV": -4.7}, "Sn 5p": {"electrons_per_atom": 3.2, "centre_eV": -2.28, "lower_mark_eV": -4.5, "upper_mark_eV": -0.9}}, "states_at_the_fermi_level_per_eV_per_atom": 0.42, "mean_states_per_eV_per_atom_in_ranges_from_the_fermi_level": {"−1.5 to 0 eV": 0.5, "−0.3 to 0 eV": 0.36, "0 to 0.3 eV": 0.42, "0 to 1.5 eV": 0.95}, "shares_at_the_fermi_level_percent": {"La 5d": 65, "Sn 5p": 21, "La 4f": 5, "Sn 5s": 2, "the rest": 8}, "states_at_the_fermi_level_per_eV_per_atom_of_its_element": {"La 5d": 0.81, "La 4f": 0.06, "Sn 5s": 0.018, "Sn 5p": 0.2}}, "structure": {"cell": {"a": 12.635, "b": 4.675, "c": 9.507, "beta": 112.15}, "sites": [["La", "2a", 0, 0, 0], ["La", "4i", 0.3794, 0, 0.3117], ["Mg", "4i", 0.3086, 0, 0.6435], ["Sn", "4i", 0.0823, 0, 0.3896], ["Sn", "4i", 0.2893, 0, 0.9369]], "relaxed_in": "r²SCAN", "starting_structure": "a calculated one from the Alexandria database"}, "ground_state": {"method": "r²SCAN", "program": "our DFT code", "energy_above_hull_meV_per_atom": 27, "magnetic_order": "none"}, "notes_on_the_results": {"notes": ["Within 1.5 eV of the Fermi level the density of states, per eV and atom and averaged over about 0.1 eV, is highest (4.08) at the upper end of that range. Within 1.5 eV of the Fermi level it is lowest (0.24) at −0.30 eV."]}, "run_times": {"this_property": ["Our DFT code, r²SCAN single point with density of states (9 atoms, 256 k-points, 1,800-point k-mesh for the density of states): 48 s on 16 vCPUs (AMD EPYC)."]}}